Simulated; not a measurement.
{"formula": "BaMgAlSn2", "space_group": "I-4m2", "property": "plasma frequency and Fermi velocity", "method": {"name": "r²SCAN", "program": "The DFT code and BoltzTraP2 26.3.1", "known_error": "In our tests on 28 metals, its plasma frequencies missed the measured ones by 13% in the median and were mostly too high, most of all in the magnets Fe and FeSn, at 1.7 and 2.6 times the measured."}, "notes": ["BoltzTraP2 interpolated the bands from 153 irreducible k-points. The sums over the Fermi surface are at 300 K, without spin–orbit coupling. The plasma frequency is Drude's, unscreened. All electrons are taken to have one mean free path λ, which isn't calculated. Correlations that make electrons heavier are left out."], "values": {"plasma_frequency_eV": 3.81, "rms_fermi_velocity_1e5_m_per_s": 6.18, "resistivity_times_mean_free_path_1e-16_ohm_m2": 22.8, "lowest_plasma_frequency_eV": 2.95, "highest_plasma_frequency_eV": 5.12, "resistivity_times_mean_free_path_along_best_axis_1e-16_ohm_m2": 13.7, "resistivity_times_mean_free_path_along_worst_axis_1e-16_ohm_m2": 34.4}, "structure": {"cell": {"a": 4.696, "c": 12.9}, "sites": [["Ba", "2a", 0, 0, 0], ["Mg", "2c", 0, 0.5, 0.25], ["Al", "2d", 0, 0.5, 0.75], ["Sn", "4e", 0, 0, 0.3783]], "relaxed_in": "r²SCAN", "starting_structure": "a calculated one from the Alexandria database"}, "ground_state": {"method": "r²SCAN", "program": "dft", "energy_above_hull_meV_per_atom": 51, "magnetic_order": "none"}, "notes_on_the_results": {"notes": ["The plasma frequency is 2.95 eV in the ab plane and 5.12 along c, with a root mean square of 3.81. On their own k-mesh, these sums have 0.41 states per eV and atom at the Fermi level.", "The resistivity times λ is 34.4 × 10⁻¹⁶ Ω m² in the ab plane and 13.7 along c, with a harmonic mean of 22.8."]}, "run_times": {"this_property": ["r²SCAN single point with band energies, 2 runs (5 atoms, 288 k-points): 11 s (bands at 153 k-points) and 12 s (bands at 60 k-points) on 4 vCPUs (AMD EPYC).", "r²SCAN single point with band energies (5 atoms, 288 k-points, bands at 320 k-points): 11 s on 16 vCPUs (AMD EPYC).", "BoltzTraP2, band interpolation and Boltzmann transport, 2 runs (5 atoms, 5 bands): 6 s (60 irreducible k-points) and 6 s (153 irreducible k-points) on 4 vCPUs (Intel Xeon).", "Together these used 5.3 vCPU-minutes."]}}